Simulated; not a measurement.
{"formula": "CaFeRuAs2", "space_group": "I-4m2", "property": "Bader charges", "method": {"name": "r²SCAN, with Bader's analysis of the density", "program": "our DFT code", "known_error": "In our tests on over 100 crystals, our DFT code's and VASP's mean charges of an element differed by 0.01 e in the median, and by about 0.3 e at most, in perchlorates, where our DFT code's match a calculation with all the electrons."}, "notes": ["A Bader charge is not an oxidation state: in a salt it's usually smaller, and in an alloy it also counts how the atoms share the space.", "Our own script averages the atoms' charges, and gives any maximum of the density on a bond between two like atoms of a non-metal or metalloid to those atoms.", "Electrons between the atoms, as in an electride, count as an atom's unless the density has a maximum there.", "The remaining notes are on the crystal's structure and ground state.", "r²SCAN puts the magnetic metals Cr, Fe and Co too low in energy beside many of their compounds, so one that has been made can seem unstable, most of all where that element is among its competing phases.", "r²SCAN can give a metal moments that are too large, or that the real one lacks, and can choose the wrong order."], "caution": "The crystal's structure or ground state is in some doubt; see the notes after the results.", "values": {"mean_charges_e": {"Ca": 1.45, "Fe": 0.53, "Ru": -0.32, "As": -0.83}, "mean_basin_volumes_Å3": {"Ca": 14.3, "Fe": 12.2, "Ru": 18.9, "As": 23.5}}, "structure": {"cell": {"a": 3.952, "c": 11.835}, "sites": [["Ca", "2a", 0, 0, 0], ["Fe", "2c", 0, 0.5, 0.25], ["Ru", "2d", 0, 0.5, 0.75], ["As", "4e", 0, 0, 0.3685]], "relaxed_in": "r²SCAN", "starting_structure": "a calculated one from the Open Quantum Materials Database"}, "ground_state": {"method": "r²SCAN", "program": "our DFT code", "energy_above_hull_meV_per_atom": 87, "magnetic_order": "antiferromagnetic"}, "notes_on_the_results": {"notes": ["The remaining notes are on the crystal's structure and ground state.", "In its magnetic order, a distortion strains the crystal by up to 0.3%, which is averaged out in the structure that is given."]}, "run_times": {"this_property": ["Our DFT code, r²SCAN single point with Bader charges (10 atoms, 504 k-points, spin-polarised): 39 s on 16 vCPUs (AMD EPYC)."]}}